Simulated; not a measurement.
{"formula": "CdSO4·H2O", "space_group": "P2_1/c", "property": "point defect", "of": {"defect": "In on Cd's site"}, "method": {"name": "r²SCAN supercell at one k-point, searched from several starting structures in PBEsol, corrected for its size, and set against HSE06's band edges", "program": "VASP 6.6.1, with our DFT code for the band edges and the permittivity, and pydefect 0.10.1 for the correction"}, "notes": ["Charges from +1 to −1 were calculated, in a supercell of 108 atoms whose images lie 10.6 Å apart. There, at one mean-value k-point, away from Γ, VASP relaxed eleven defect structures with PBEsol, and then, with r²SCAN, the best at each charge that the defect held. A relaxation stops, often at its first step in the second functional, once it is predicted to gain under 4 meV more in the first or 8 meV in the second, and that gain is counted. One that runs out of steps may have up to 50 meV left. The size correction (after Kumagai and Oba) uses a static permittivity of 6.5 to 7.8 by axis.", "The remaining notes are on the crystal's structure and ground state.", "The gap in r²SCAN is typically 20 to 30% too narrow, by our tests."], "caution": "Some of these results are doubtful; see the notes after them.", "structure": {"cell": {"a": 7.646, "b": 7.438, "c": 8.168, "beta": 122.5}, "sites": [["Cd", "4e", 0.2162, 0.2389, 0.4547], ["H", "4e", 0.2071, 0.5199, 0.6908], ["H", "4e", 0.4267, 0.0696, 0.3003], ["S", "4e", 0.2562, 0.6185, 0.2425], ["O", "4e", 0.1135, 0.7356, 0.6148], ["O", "4e", 0.1328, -0.0001, 0.7885], ["O", "4e", 0.2771, 0.098, 0.235], ["O", "4e", 0.3302, 0.5142, 0.1349], ["O", "4e", 0.4351, 0.6979, 0.4161]], "relaxed_in": "r²SCAN", "starting_structure": "a calculated one from the Materials Project"}, "values": {"host_band_gap_eV": 5.62, "stable_charges": [1, -1], "transition_levels": [{"charges": "+1/-1", "above_valence_band_eV": 4.28, "below_conduction_band_eV": 1.35}], "formation_energy_with_fermi_level_at_valence_band_top_eV": {"+1": -2.55, "0": 1.88, "-1": 6.0}, "formation_energy_with_fermi_level_in_mid_gap_eV": 0.26, "growth_for_these_energies": {"favours_the_defect": "most", "chemical_potentials_from_elements_at_0_K_eV": {"In": -2.47, "Cd": -1.84}, "in_equilibrium_with": ["H₂ gas at 1000 K and 1 bar", "solid In(SO₄)(OH) (structure by analogy)"]}, "capture_of_a_carrier": {"charge_before": -1, "captures": "hole", "zero_phonon_line_eV": 4.12, "relaxation_energy_eV": 1.62, "mean_phonon_energy_meV": 67, "huang_rhys_factor": 24.2, "classical_barrier_to_nonradiative_capture_eV": 0.97, "emission_peak_if_radiative_eV": 2.5, "emission_width_at_300_K_eV": 0.84}}, "ground_state": {"method": "r²SCAN", "program": "our DFT code", "energy_above_hull_meV_per_atom": 0, "magnetic_order": "none"}, "notes_on_the_results": {"notes": ["Aligned by the mean electrostatic potential, HSE06's valence-band top lies 0.81 eV below r²SCAN's, and its conduction-band bottom 0.42 eV above r²SCAN's, whose gap is 4.39 eV with the supercell's settings. Unless it is said below, a deep level stays put while those edges move, so its depth changes by that edge's shift.", "The level (+1/−1) takes more than one electron at once (negative U), and there the charge 0 lies 0.15 eV higher.", "At a charge of +1, it has 6 O at 2.13 to 2.26 Å, where Cd had 6 O at 2.26 to 2.41 Å. At a charge of −1, it has 7 O at 2.60 to 2.88 Å and 4 H at 3.02 to 3.15 Å, where Cd had 7 O at 2.26 to 2.92 Å and 4 H at 2.78 to 2.87 Å.", "At a charge of −1 the defect can capture a hole from the valence-band top, which frees 4.12 eV. The atoms then move, by 5.1 amu^½ Å in mass-weighted distance, and give 1.62 eV to phonons, so the emission peaks at 2.50 eV. Of that relaxation, 0.43 eV is the correction for the cell's size, mostly for the ions' polarisation beyond it. The motion and its forces are only those within the cell. By the forces that set off that motion, the phonons' mean energy is 67 meV, and so the Huang–Rhys factor is 24. That makes the band 0.78 eV wide at half its height in the cold, and 0.84 eV at 300 K. The two states' parabolas cross 0.97 eV up, which is the classical barrier to capture without light. Any error in HSE06's gap passes into these energies. This capture is at the level (0/−1), 4.12 eV above the valence-band top and 1.50 eV below the conduction-band bottom. That isn't among the levels above, since the state at a charge of 0 misses being stable by 0.15 eV where it comes nearest. In that state, with one unpaired electron and 59% of the atoms' spin on one In, it has 6 O at 2.33 to 2.48 Å and 1 H at 2.84 Å, where Cd had 6 O at 2.26 to 2.41 Å and 1 H at 2.78 Å. Stiff modes rule the phonons' mean energy, so the Huang–Rhys factor is a lower bound. The hole is taken from its band's edge, though by this method it first traps itself in this crystal, by 0.85 eV, which would lower the zero-phonon line by as much. In our tests in GaN, this method's emission peaks were 0.15 to 0.9 eV too low.", "H₂ and O₂ are taken as no richer than at 1000 K and 1 bar, and all else is at 0 K. With the Fermi level less than 2.55 eV above the valence-band top its energy is below zero, so it would form until it had pushed the Fermi level back.", "Only the nearest neighbours are listed, so longer bonds may be left out. HSE06 often makes so wide a gap too narrow, by a few tenths of an eV or, in the widest, by over 2 eV, so levels may lie further from one edge or both than is given, and one just inside the true gap may be missed. The edges' error also passes into the formation energies of charged states, and of those with a shallow or localised carrier."], "on_the_method": {"known_error": "Twenty donors' levels were 0.15 eV from measured ones on average, but the seven deeper than 0.1 eV were 0.4 off and the worst 1.4; formation energies were 0.5 eV off for Schottky and Frenkel pairs, nearly all in halides, and a like calculation of neutral oxygen vacancies was 0.8 eV off."}}, "run_times": {"this_property": ["Our DFT code, r²SCAN single point (36 atoms, 3×3×3 k-mesh): 8 s on 4 vCPUs (AMD EPYC).", "Our DFT code, HSE06 single point (36 atoms, 20 k-points): 95 s on 16 vCPUs (AMD EPYC).", "Our DFT code, r²SCAN single point with band energies (36 atoms, 48 k-points, bands at 4 k-points): 8 s on 16 vCPUs (AMD EPYC).", "Our DFT code, r²SCAN DFPT Γ-point phonons, permittivity and Born charges with their ground state (36 atoms, 3×3×3 k-mesh, further k-points of its own for the field's response): 82 s on 16 vCPUs (AMD EPYC).", "pydefect, finite-size charge corrections, 11 runs: 2 s each on 4 vCPUs (Intel Xeon), summing to 22 s.", "Its runs, timed or not, include those on the perfect crystal, and any on an element, but not those behind its hull of competing phases."]}}